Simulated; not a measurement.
{"formula": "BaPt5Ge3", "space_group": "Cmcm", "property": "Bader charges", "method": {"name": "r²SCAN, with Bader's analysis of the density", "program": "our DFT code", "known_error": "In our tests on over 100 crystals, our DFT code's and VASP's mean charges of an element differed by 0.01 e in the median, and by about 0.3 e at most, in perchlorates, where our DFT code's match a calculation with all the electrons."}, "notes": ["Sites are numbered by element in the order of the structure's list, and are given only where an element's atoms differ by 0.05 e or more.", "A Bader charge is not an oxidation state: in a salt it's usually smaller, and in an alloy it also counts how the atoms share the space.", "Our own script averages the atoms' charges, and gives any maximum of the density on a bond between two like atoms of a non-metal or metalloid to those atoms.", "Electrons between the atoms, as in an electride, count as an atom's unless the density has a maximum there.", "The values leave out spin–orbit coupling."], "structure": {"cell": {"a": 4.028, "b": 12.998, "c": 12.972}, "sites": [["Ba", "4c", 0, 0.1582, 0.25], ["Pt", "4a", 0, 0, 0], ["Pt", "8f", 0, 0.2023, 0.5728], ["Pt", "8f", 0, 0.4496, 0.1443], ["Ge", "4c", 0, 0.8864, 0.25], ["Ge", "8f", 0, 0.3824, 0.5381]], "relaxed_in": "r²SCAN", "starting_structure": "a calculated one from the Alexandria database"}, "values": {"mean_charges_e": {"Ba": 1.37, "Pt": -0.6, "Ge": 0.54}, "charges_of_unlike_sites_e": {"Pt1": -0.52, "Pt2": -0.61, "Pt3": -0.62, "Ge1": 0.48, "Ge2": 0.57}, "mean_basin_volumes_Å3": {"Ba": 25.1, "Pt": 20.4, "Ge": 14.2}}, "ground_state": {"method": "r²SCAN", "program": "our DFT code", "energy_above_hull_meV_per_atom": 0, "magnetic_order": "none"}, "run_times": {"this_property": ["Our DFT code, r²SCAN single point with Bader charges (18 atoms, 288 k-points): 25 s on 16 vCPUs (AMD EPYC)."]}}